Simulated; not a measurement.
{"formula": "YPa4S5", "space_group": "I4/m", "property": "relaxed structure and formation energy", "method": {"name": "r²SCAN", "program": "dft", "known_error": "On compounds of Pa to Cm in our tests, with or without rVV10, it missed over 50 measured formation enthalpies by 0.07 to 0.08 eV per atom and 147 volumes by 2.2% on average. Its competing phases and elements may have used any of our builds. Put on one zero, their energies agreed within 0.13 meV per atom in nine of ten, but about one magnetic run in fifty ended in another state."}, "notes": ["A learned potential took the relaxation's first steps, and DFT finished it. No distortion of lower symmetry was looked for, except any that an order of spins or orbitals brings, so the crystal may be unstable against one.", "The values with spin–orbit coupling rest on a further run, with no atom moved and the spins started along c. All the others leave it out. With Pa to Cm we haven't tested the coupling's effect on the formation energy against measurement, and it can differ much between functionals and between programs.", "The hull is built from a list of measured and predicted phases of these elements, in the same method. Most of those were relaxed by a learned potential and then loosely by DFT, which in a few left the potential's cell as it was.", "In our tests the cohesive energies of 22 transition metals missed by 0.4 eV per atom on average, and a compound carries its elements' errors in proportion.", "In our tests the cohesive energies of Th to Cm missed by up to 1 eV per atom.", "The states at the Fermi level are averaged over about 0.1 eV.", "A label such as S1 counts that element's sites, in the structure's order.", "The formation energy is relative to hcp Y (ferromagnetic in r²SCAN, unlike the real metal; the moments lower that metal by about 40 meV per Y atom), tetragonal Pa and orthorhombic S₈.", "Our list of phases has no other structure of this formula, so none was compared.", "Few compounds of Pa have been made, so a missing competing phase is likelier than usual.", "Protactinium has no stable isotope, so this crystal is radioactive.", "DFT can miss strong correlation in the 5f bands of protactinium, so the real states at the Fermi level may be quite different."], "caution": "Some of these results are doubtful; see the notes after them.", "values": {"formation_energy_eV_per_atom": -1.833, "energy_above_hull_meV_per_atom": 6, "cohesive_energy_eV_per_atom": 6.27, "band_gap_eV": 0.0, "states_at_fermi_level_per_eV_per_atom": 1.38, "unenhanced_sommerfeld_coefficient_mJ_per_K2_per_mol_of_atoms": 3.24, "density_g_per_cm3": 9.32, "volume_Å3_per_atom": 20.91, "magnetic_order": "ferromagnetic", "kind_of_order_is_decided_in_this_method": false, "net_moment_μB_per_formula_unit": 0.8, "formation_energy_with_spin_orbit_eV_per_atom": -1.852, "band_gap_with_spin_orbit_eV": 0.0, "dimensions_of_bonding": 3, "is_polar": false, "nearest_neighbours_Å": {"Y–S": 2.73, "Pa–S": 2.75}, "neighbours": {"Y": "6 S (4 at 2.73 and 2 at 2.75 Å) [YS₆ octahedron]", "Pa": "6 S (4 at 2.75 and 2 at 2.77 Å), 9 Pa at 3.87 to 3.92 Å and 3 Y (1 at 3.89 and 2 at 3.91 Å) [PaS₆ octahedron]", "S1": "2 Y at 2.75 Å and 4 Pa at 2.77 Å", "S2": "1 Y at 2.73 Å and 5 Pa (4 at 2.75 and 1 at 2.77 Å)"}, "lowest_mixture_of_other_formulas": [{"formula": "PaS", "space_group": "Fm-3m", "share_of_atoms": 0.771, "formation_energy_eV_per_atom": -1.733, "structure_is_by_analogy": true}, {"formula": "Y7S8", "space_group": "Fm-3m", "share_of_atoms": 0.214, "formation_energy_eV_per_atom": -2.345, "structure_is_by_analogy": true}, {"formula": "Pa", "share_of_atoms": 0.014}], "energy_above_that_mixture_meV_per_atom": 6}, "structure": {"cell": {"a": 8.714, "c": 5.508}, "sites": [["Y", "2a", 0, 0, 0], ["Pa", "8h", 0.198, 0.3999, 0], ["S", "2b", 0, 0, 0.5], ["S", "8h", 0.1007, 0.7028, 0]], "relaxed_in": "r²SCAN", "before_relaxation": {"source": "a calculated one from the Alexandria database", "space_group": "I4/m", "cell": {"a": 8.718, "c": 5.507}, "sites": [["Y", "2a", 0, 0, 0], ["Pa", "8h", 0.199, 0.3991, 0], ["S", "2b", 0, 0, 0.5], ["S", "8h", 0.1003, 0.7017, 0]]}}, "notes_on_the_results": {"notes": ["Through its 6 S, Y shares edges with 12 Pa, and corners with 2 Y (Y–S–Y 180°) and 4 Pa. Through its 6 S, Pa shares edges with 3 Y and 9 Pa, and corners with 1 Y and 5 Pa (Pa–S–Pa 178 to 180°).", "The magnetic order is undecided, since the lowest states are too close to rank with confidence. DFT often gives a metal weak moments that the real one lacks, so this one's may not be real.", "Its states at the Fermi level have no value with spin–orbit coupling, since the ground state and the further runs with it and without it don't all have the same net moment, which may or may not be the coupling's doing."]}, "run_times": {"relaxation_and_ground_state": ["The learned potential PET-MAD, first guess at the structure, which DFT may not use (10 atoms): 10 s on 4 vCPUs (Intel Xeon).", "r²SCAN single point, 7 runs (10 atoms): from 12 s (160 k-points, light settings) to 34 s (192 k-points, spin-polarised, light settings) on 4 vCPUs (Intel Xeon), summing to 2.7 min.", "r²SCAN single point, 9 runs (spin-polarised): from 13 s (10 atoms, 160 k-points, light settings) to 90 s (20 atoms, 96 k-points, light settings) on 16 vCPUs (Intel Xeon), summing to 4.7 min.", "r²SCAN relaxation, 2 runs (10 atoms, 180 k-points, spin-polarised, 4 steps): 23 to 40 s each on 16 vCPUs (Intel Xeon).", "r²SCAN single point with band energies (10 atoms, 384 k-points, bands at 191 k-points, spin-polarised): 1.7 min on 16 vCPUs (Intel Xeon).", "r²SCAN single point with density of states, 2 runs (10 atoms, 6×6×6 k-mesh, 12×12×12 k-mesh for the density of states, spin-polarised): 22 to 23 s each on 16 vCPUs (Intel Xeon).", "r²SCAN+SOC single point with density of states (10 atoms, 6×6×6 k-mesh, 12×12×12 k-mesh for the density of states): 82 s on 16 vCPUs (Intel Xeon).", "Together these used 2.7 vCPU-hours."]}}